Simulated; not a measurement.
{"formula": "KTl2OsCl8", "space_group": "P2/m", "property": "refractive index and optical absorption", "method": {"name": "r²SCAN+rVV10 by independent particles, moved to HSE06's gap, without excitons, local fields, phonons or spin–orbit coupling", "program": "dft", "known_error": "We have no test on magnets, and in our tests on 54 other crystals with direct gaps over 1.2 eV, it missed the refractive index measured below the gap by 3% on average."}, "notes": ["In a magnet one shift for all transitions is crude, and those within an ion's own shell, which colour many such crystals, are missing. With Tl, spin–orbit coupling could lower the edge by anything from almost nothing to about 1.2 eV, and no value from this spectrum is corrected for that. If p, d or f levels of Tl and Os form a band edge, spin–orbit coupling mixes them, which can brighten a weak or forbidden transition, though not one that parity forbids.", "Spin–orbit coupling, which is left out, may change the gap and this spectrum.", "The onsets share the error of HSE06's gap. In our one test on a magnet of a 4d or 5d metal HSE06's gap was about 2 eV wider than the measured one, and in 44 magnetic insulators of 3d metals it missed by 0.7 eV on average.", "The remaining notes are on the crystal's structure and ground state.", "The ground state's two gaps alone don't show whether spin–orbit coupling has inverted the bands.", "Without a U, the gap in r²SCAN+rVV10 of a compound with moments on an open d shell can be several times too narrow.", "The magnetic orders were compared without spin–orbit coupling, which is strong on Os, and can change which is lowest.", "r²SCAN+rVV10 can choose the wrong magnetic order, or give one to a crystal that really has none."], "caution": "Some of these results are doubtful; see the notes after them.", "structure": {"cell": {"a": 5.707, "b": 8.965, "c": 7.44, "beta": 114.78}, "sites": [["K", "1a", 0, 0, 0], ["Tl", "2k", 0, 0.2413, 0.5], ["Os", "1b", 0, 0.5, 0], ["Cl", "2m", 0.3165, 0, 0.7323], ["Cl", "2n", 0.2295, 0.5, 0.8106], ["Cl", "4o", 0.2647, 0.3157, 0.2051]], "relaxed_in": "r²SCAN+rVV10", "starting_structure": "a calculated one from the Alexandria database"}, "values": {"refractive_index_at_long_wavelengths": 2.97, "electronic_permittivity": 8.81, "refractive_index_at_589_nm": 1.93, "refractive_index_at_589_nm_by_polarisation": {"at 4° from c": 1.12, "along b": 2.2, "nearly perpendicular to the bc plane": 2.26}, "birefringence_at_long_wavelengths": 1.189, "birefringence_at_589_nm": 1.132, "abbe_number": null, "onset_of_direct_absorption_at_1_per_μm_eV": 0.81, "onset_above_band_gap_eV": 0.1, "onset_of_direct_absorption_at_10_per_μm_eV": 0.9, "direct_absorption_at_589_nm_per_μm": 8.4, "efficiency_of_an_ideal_solar_cell_0.5_μm_thick_by_direct_absorption_percent": 20.6}, "ground_state": {"method": "r²SCAN+rVV10", "program": "dft", "energy_above_hull_meV_per_atom": 91, "magnetic_order": "antiferromagnetic"}, "notes_on_the_results": {"notes": ["Every transition is moved up by 0.37 eV, which makes the least direct gap 0.80 eV, as in HSE06. The band gap in HSE06 is 0.70 eV, and without phonons nothing is absorbed between the two.", "The transition across r²SCAN+rVV10's least direct gap is weak: its Kane energy 2|p|²/m is 0.04 eV, as a mean over polarisations. No transition at that point up to 3.0 eV higher has a mean Kane energy of 1 eV. But absorption is strong just above that gap, so the transition across the least direct gap doesn't describe the edge.", "The polarisations' onsets lie close together: their spread, from where one reaches 1 per μm to where all do, is 0.04 eV.", "Up to 8 eV, the mean ε₂, smoothed by 0.1 eV, has peaks of 18 at 1.0 eV, 2.2 at 3.4 eV, 2.8 at 5.7 eV and 6.3 at 7.0 eV.", "Light of 589 nm lies above the direct gap, so the index there is the real part of a complex one, which we haven't tested and which can change fast with the wavelength. The mean index rises by 0.3997 from 656 to 486 nm, for an Abbe number of 2.3, which doesn't count, since the crystal absorbs at or near those wavelengths.", "Sunlight (AM1.5G) offers 60.6 mA/cm² above the band gap of 0.70 eV, of which a film 500 nm thick on a mirror, with no reflection at its front, absorbs 52.9 by direct transitions. With only the radiative loss of a perfect absorber with that gap, a film's efficiency would be 20.6%.", "The remaining notes are on the crystal's structure and ground state.", "The crystal's strongest bonds, judged by their lengths, formed layers before its relaxation, and now form a three-dimensional network."]}, "run_times": {"this_property": ["HSE06 single point with band energies, 3 runs (24 atoms, 12 k-points, spin-polarised): from 75 s to 94 s (both of those: bands at 6 k-points) on 32 vCPUs (Intel Xeon), summing to 4.1 min.", "PBEsol+U single point, 6 runs (24 atoms, 6 k-points, spin-polarised): 18 to 28 s each on 4 vCPUs (Intel Xeon), summing to 2.3 min.", "PBEsol+U search for the lowest filling of the orbitals (24 atoms, 6 k-points, spin-polarised, light settings): 60 s on 4 vCPUs (Intel Xeon).", "r²SCAN+rVV10 single point with independent-particle optics (24 atoms, 75 k-points, 239 bands, k·p interpolation between the k-points, spin-polarised): 3.7 min on 16 vCPUs (Intel Xeon).", "r²SCAN+rVV10 single point with independent-particle optics (24 atoms, 75 k-points, 1 k-point for the optics, 41 empty bands, spin-polarised): 82 s on 16 vCPUs (Intel Xeon).", "Together these used 3.8 vCPU-hours."]}}